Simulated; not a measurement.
{"formula": "Zr3Ir2AuZn3", "space_group": "P-62m", "property": "plasma frequency and Fermi velocity", "method": {"name": "r²SCAN", "program": "The DFT code and BoltzTraP2 26.3.1", "known_error": "In our tests on 28 metals, its plasma frequencies missed the measured ones by 13% in the median and were mostly too high, most of all in the magnets Fe and FeSn, at 1.7 and 2.6 times the measured."}, "notes": ["BoltzTraP2 interpolated the bands from 740 irreducible k-points. The sums over the Fermi surface are at 300 K, without spin–orbit coupling. The plasma frequency is Drude's, unscreened. All electrons are taken to have one mean free path λ, which isn't calculated. Correlations that make electrons heavier are left out."], "structure": {"cell": {"a": 7.338, "c": 3.336}, "sites": [["Zr", "3f", 0.4037, 0, 0], ["Ir", "2d", "1/3", "2/3", 0.5], ["Au", "1a", 0, 0, 0], ["Zn", "3g", 0.725, 0, 0.5]], "relaxed_in": "r²SCAN", "starting_structure": "a calculated one from the Open Quantum Materials Database"}, "values": {"plasma_frequency_eV": 3.06, "rms_fermi_velocity_1e5_m_per_s": 3.57, "resistivity_times_mean_free_path_1e-16_ohm_m2": 20.6, "lowest_plasma_frequency_eV": 2.7, "highest_plasma_frequency_eV": 3.67, "resistivity_times_mean_free_path_along_best_axis_1e-16_ohm_m2": 15.0, "resistivity_times_mean_free_path_along_worst_axis_1e-16_ohm_m2": 25.3}, "ground_state": {"method": "r²SCAN", "program": "dft", "energy_above_hull_meV_per_atom": 12, "magnetic_order": "none"}, "notes_on_the_results": {"notes": ["The plasma frequency is 2.70 eV in the ab plane and 3.67 along c, with a root mean square of 3.06. On their own k-mesh, these sums have 0.49 states per eV and atom at the Fermi level.", "The resistivity times λ is 25.3 × 10⁻¹⁶ Ω m² in the ab plane and 15.0 along c, with a harmonic mean of 20.6."]}, "run_times": {"this_property": ["r²SCAN single point with band energies, 2 runs (9 atoms, 324 k-points): 26 s (bands at 64 k-points) and 33 s (bands at 132 k-points) on 4 vCPUs (AMD EPYC).", "r²SCAN single point with band energies, 5 runs (9 atoms, 324 k-points): from 20 s (bands at 320 k-points) to 29 s (bands at 740 k-points) on 16 vCPUs (AMD EPYC), summing to 1.9 min.", "BoltzTraP2, band interpolation and Boltzmann transport, 4 runs (9 atoms, 7 bands): from 4 s (64 irreducible k-points) to 8 s (740 irreducible k-points) on 4 vCPUs (AMD EPYC), summing to 23 s.", "Together these used 36 vCPU-minutes."]}}